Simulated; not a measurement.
{"formula": "Ge4TeSe3", "space_group": "R3m", "property": "spin–orbit splittings at the band edges", "method": {"name": "r²SCAN with spin–orbit coupling", "program": "dft", "known_error": "In our tests on 11 semiconductors with no atom heavier than tellurium, r²SCAN's split-off energies were typically 5% under the measured ones (in Carrier and Wei, arXiv:cond-mat/0403409), while its gaps are usually too narrow, and its spin splittings have had only one test against measurement (Sakano et al., arXiv:1205.3005)."}, "notes": ["The bands, and so the gap, were made self-consistent with spin–orbit coupling, with no atom moved.", "Coordinates of k are in the reciprocal axes of the conventional cell.", "The remaining notes are on the crystal's structure and ground state.", "The ground state's two gaps alone don't show whether spin–orbit coupling has inverted the bands.", "With spin–orbit coupling a gap in r²SCAN+rVV10 is usually too narrow, unless the bands are inverted, so it needn't be nearer the real one than the gap without."], "caution": "Some of these results are doubtful; see the notes after them.", "values": {"r²SCAN_gap_without_the_coupling_eV": 0.24, "r²SCAN_gap_with_the_coupling_eV": 0.13, "valence_top_at": "near k = (0.06, 0.85, 0.52)", "conduction_bottom_at": "near k = (0.01, 0.01, 1.5)", "valence_spin_splitting_meV": 200, "valence_spin_splitting_coefficient_α_eV_Å": 1.5, "conduction_spin_splitting_meV": 12}, "structure": {"cell": {"a": 7.955, "c": 10.702}, "sites": [["Ge", "3a", 0, 0, 0], ["Ge", "9b", 0.1599, 0.8401, 0.3338], ["Te", "3a", 0, 0, 0.5296], ["Se", "9b", 0.1672, 0.8328, 0.8763]], "relaxed_in": "r²SCAN+rVV10", "starting_structure": "an ordered model of a disordered alloy, made by putting other elements into a structure from the Materials Project or the Crystallography Open Database and relaxing it with the learned potential PET-OMat"}, "ground_state": {"method": "r²SCAN+rVV10", "program": "dft", "energy_above_hull_meV_per_atom": 65, "magnetic_order": "none"}, "notes_on_the_results": {"notes": ["In so narrow a gap the coupling may have inverted the bands, which this calculation doesn't check.", "r²SCAN's gap with the coupling, 0.13 eV, is well under HSE06's with spin–orbit coupling, 0.23, which can make the spin splittings many times too large.", "Without the coupling, neither edge is a threefold level that lies clear of the other bands, so no split-off energy is given.", "Spins at the valence edge: the band's two branches lie 201 meV apart. The edge lies 0.116 Å⁻¹ from the zone-boundary point k = (0, 0, 1.5), where time reversal makes them meet, and 88 meV higher than the band there. Near that point they part by 2αk, with a linear coefficient α of 1.47 eV Å across [0 0 1] and next to nothing along it. The spins circle round the point at right angles to k, in Rashba's pattern. Their component along any one axis makes up at most 50% of their squared length, with each direction of k weighted by its splitting squared. By the same measure, Rashba's pattern makes up 100%.", "Spins at the conduction edge: the band's two branches lie 12 meV apart. The edge lies 0.016 Å⁻¹ from the zone-boundary point k = (0, 0, 1.5), where time reversal makes them meet, and 3.4 meV lower than the band there. At that point another level lies only 7.2 meV away, so no one linear coefficient describes it. In the directions that were tried, a step of 0.004 Å⁻¹ parts the two levels nearest the gap as an α of up to 0.43 eV Å would, which doesn't count.", "The remaining notes are on the crystal's structure and ground state.", "In r²SCAN+rVV10, a gap as narrow as this crystal's is often half the real one, or less."]}, "run_times": {"this_property": ["r²SCAN single point, 2 runs (8 atoms): 5 s (54 k-points) and 8 s (200 k-points) on 4 vCPUs (AMD EPYC).", "r²SCAN single point with band energies, 4 runs (8 atoms, 112 k-points): from 7 s (bands at 27 k-points) to 14 s (bands at 101 k-points) on 4 vCPUs (AMD EPYC), summing to 36 s.", "r²SCAN+SOC single point with band energies (8 atoms, 108 k-points, with a search for the band edges over many further k-points): 23 s on 16 vCPUs (AMD EPYC).", "Together these used 9.4 vCPU-minutes."]}}